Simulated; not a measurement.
{"formula": "NdAuIn", "space_group": "P-62m", "property": "surface energy and work function", "of": {"face": "(1 1 -2 1)", "terminations": ["AuIn, with Nd at 0.51 Å beneath it as cut", "2 Au, with 2 Nd at 0.26 Å beneath it as cut"]}, "method": {"name": "r²SCAN on a slab", "program": "our DFT code", "known_error": "In our r²SCAN tests, work functions were 0.2 eV too low on average and up to 0.7 (37 faces of 16 crystals), and five elements' mean surface energies within 21% of measurement; compounds' are untested."}, "notes": ["The surface stress is rough: in our test on one face of a metal, it went from 0.8 to 1.9 N/m with the mesh and the thickness.", "The cut breaks 11.7 Nd–In (3.36 to 3.48 Å), 9.1 Nd–Au (3.14 to 3.20 Å), 6.5 Au–In (2.86 to 2.97 Å) and 2.6 In–In (3.41 Å) bonds per nm², for the two new faces together.", "The slab's two sides differ, so its energy and stress are their means, and any pair of numbers is in the order of the terminations.", "The slab is bare and stoichiometric. A learned potential (PET-OMat) chose its cut and starting positions, from which r²SCAN relaxed it, with its middle held. A reconstruction may have been missed, and no other thickness was tried.", "The values leave out spin–orbit coupling.", "The remaining notes are on the crystal's structure and ground state.", "Nd is calculated as trivalent, with its 4f electrons held in the core, so their moment and levels are left out. Its PAW file is pslibrary's, regenerated with an added f projector that was set by agreement with VASP.", "The ground state's values with spin–orbit coupling are our DFT code's without it, plus the changes that VASP finds in r²SCAN, since our DFT code can't add it with our PAW files that hold 4f electrons in the core."], "caution": "The crystal's structure or ground state is in some doubt; see the notes after the results.", "values": {"mean_surface_energy_J_per_m2": 1.01, "work_function_eV": [3.96, 3.43], "mean_tensile_surface_stress_averaged_over_directions_N_per_m": 1.2, "outer_atoms_move_out_from_slab_middle_A": [{"Au": -0.1, "In": -0.07}, {"Au": -0.21}]}, "structure": {"cell": {"a": 7.803, "c": 4.15}, "sites": [["Nd", "3f", 0.4094, 0, 0], ["Au", "1a", 0, 0, 0], ["Au", "2d", "1/3", "2/3", 0.5], ["In", "3g", 0.7478, 0, 0.5]], "relaxed_in": "r²SCAN", "starting_structure": "a measured one from the Crystallography Open Database", "slab": {"atoms": 36, "thickness_A": 11.4, "surface_cell": {"a": 8.84, "b": 8.84, "gamma": 99.7}}}, "ground_state": {"method": "r²SCAN", "program": "our DFT code", "energy_above_hull_meV_per_atom": 0, "magnetic_order_without_4f_moments": "none"}, "notes_on_the_results": {"notes": ["Another cut of this face gives 1.09 J/m², as the mean of its two sides.", "The remaining notes are on the crystal's structure and ground state.", "Learned potentials relaxed some other structures of this formula and put them higher, and DFT didn't calculate them, so one may still be lower."]}, "run_times": {"this_property": ["The learned potential PET-OMat, first guess at the structure, which DFT may not use (9 atoms): 11 s on 4 vCPUs (AMD EPYC).", "The learned potential PET-OMat, screening and relaxations of candidate slabs, 3 runs (at most 112 atoms): from 26 s (1 face) to 2.8 min (10 faces) on 16 vCPUs (AMD EPYC), summing to 3.9 min.", "Our DFT code, r²SCAN relaxation in a fixed cell, 5 runs (cell with vacuum): from 30 s (18 atoms, 45 k-points, 5 steps) to 5.0 min (72 atoms, 15 k-points, 5 steps) on 16 vCPUs, summing to 9.3 min.", "Our DFT code, r²SCAN single point, 3 runs: from 6 s (36 atoms, 49 k-points, cell with vacuum) to 13 s (72 atoms, 28 k-points, cell with vacuum) on one H100 GPU, summing to 28 s.", "Our DFT code, r²SCAN single point, 3 runs (9 atoms): from 31 s (784 k-points) to 5.1 min (1,127 k-points) on 4 vCPUs, summing to 7.7 min.", "Our DFT code, r²SCAN single point, 4 runs: from 36 s (18 atoms, 98 k-points, cell with vacuum) to 90 s (36 atoms, 56 k-points, cell with vacuum) on 16 vCPUs (AMD EPYC), summing to 3.9 min.", "Together these used 5.1 vCPU-hours and 28 s of an H100.", "These runs were for 5 cuts of its faces together."]}}